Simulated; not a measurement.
{"formula": "PdAg2Au4", "space_group": "Cmmm", "property": "electric field gradients and quadrupole couplings", "method": {"name": "r²SCAN", "program": "dft", "known_error": "These runs use's own PAW data, which differ from the ground state's."}, "notes": ["The gradients are for atoms at rest. Vzz is the tensor's principal value of largest size. A coupling is the size of eQVzz/h, for the isotope's tabulated quadrupole moment Q (Stone, IAEA, INDC(NDS)-0833, 2021). A site's number counts its element's sites in the structure's order.", "Spin–orbit coupling is left out, which can move the gradients at and beside Au. In our tests it moved some heavy elements' by next to nothing, and Bi's in Bi₂Se₃ by over half."], "caution": "Some of these results are doubtful; see the notes after them.", "values": {"sites": {"Pd": {"Vzz_1e21_V_per_m2": null}, "Ag": {"Vzz_1e21_V_per_m2": -1.8, "asymmetry": 0.83}, "Au1": {"Vzz_1e21_V_per_m2": 2.78, "asymmetry": 0.75, "Vzz_axis": "along b", "isotope": "197Au", "quadrupole_coupling_size_MHz": 36.8, "highest_NQR_line_MHz": 20.0}, "Au2": {"Vzz_1e21_V_per_m2": -0.64, "asymmetry": 0.95, "Vzz_axis": "along c (towards a neighbouring Au)", "isotope": "197Au", "quadrupole_coupling_size_MHz": 8.4, "highest_NQR_line_MHz": 4.79}}}, "structure": {"cell": {"a": 2.884, "b": 29.534, "c": 2.85}, "sites": [["Pd", "2a", 0, 0, 0], ["Ag", "4j", 0, 0.2906, 0.5], ["Au", "4i", 0, 0.1387, 0], ["Au", "4j", 0, 0.4334, 0.5]], "relaxed_in": "r²SCAN", "starting_structure": "a calculated one from the Alexandria database"}, "ground_state": {"method": "r²SCAN", "program": "dft", "energy_above_hull_meV_per_atom": 68, "magnetic_order": "none"}, "notes_on_the_results": {"notes": ["In 10²¹ V/m², Vzz comes out as −0.13 (asymmetry 0.06) at Pd. That isn't given as a value, since it changes much with the k-points.", "At Au2, a coarser mesh of k-points changes the gradient by 17%.", "By Löwdin's projections in the DFT code, Au1's d orbitals hold 9.78 electrons, and dxy + dx²−y² − (dxz + dyz)/2 − dz² is −0.01, with z along the axis of Vzz; Au2's d orbitals hold 9.76 electrons, and dxy + dx²−y² − (dxz + dyz)/2 − dz² is +0.01, with z along the axis of Vzz. These counts move charge from anions to cations, so they compare only between sites with like neighbours, and to about 0.03 electron. A positive imbalance makes Vzz more positive, but uneven p orbitals, which aren't counted, often outweigh it.", "The gradient at Au1 and Au2 is less sure than the known error says. Those of linear gold(I) were 11 to 38% too small, and those of square-planar gold(III) up to 1.9 mm/s off, most of all where the measured one is near zero.", "At Ag, a coarser mesh of k-points may change the gradient by up to a quarter, or by 0.04 × 10²¹ V/m² where it is small.", "Where the asymmetry is near 1, Vzz's sign and axis say little."]}, "run_times": {"this_property": ["r²SCAN single point with electric field gradients (7 atoms, 3,200 k-points): 1.9 min on 4 vCPUs (Intel Xeon).", "r²SCAN single point with electric field gradients on a coarser k-mesh as a check (7 atoms, 1,728 k-points): 1.9 min on 4 vCPUs (Intel Xeon).", "r²SCAN single point (7 atoms, 720 k-points): 41 s on 4 vCPUs (AMD EPYC).", "Together these used 18 vCPU-minutes."]}}